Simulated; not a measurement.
{"formula": "CsCdZnCl5", "space_group": "C2/c", "property": "orbital make-up of the electronic states", "method": {"name": "r²SCAN+rVV10, with Löwdin's projections of the states", "program": "our DFT code", "known_error": "In our tests on 61 crystals, our DFT code and VASP agreed within 0.05 eV on a centre and 1 point on a share nine times in ten, but another choice of orbitals often changes a share by 10 to 60% of itself, and typically moves a centre by 0.1 eV, or by 0.3 for an early metal's d and 0.7 for a metal's p."}, "notes": ["Our DFT code projects the states on free atoms' orbitals, made orthogonal by Löwdin's method, and our own script averages over energy, so counts and shares are approximate.", "A shell's centre is the mean energy of the middle 80% of its filled states, over all its element's atoms, and its marks are the means around their 10% and 90% points. Its count includes its share of the bonds, so a formally empty shell has one too.", "In our tests against measurement (in arXiv:1505.05245 and arXiv:2007.11150), r²SCAN put the d states of Zn and Cd 1.6 to 3.2 eV too high.", "Energies are from the valence-band top, and states are counted down to −17 eV. A shell may have gaps between its marks, so its centre is a mean and needn't be a level. Weight in a distant band can pull a mark far out, and the centre too.", "The shares of the highest filled and the lowest empty state are means over any states that are degenerate with them. Those within 0.3 eV can differ, since a flatter band nearby can outweigh that state.", "The empty d shell of Cs isn't projected on, so the other atoms' shares take in part of that weight.", "These states are calculated without spin–orbit coupling, which would split Cs 5p.", "The remaining notes are on the crystal's structure and ground state.", "The gap of a halide in r²SCAN+rVV10 is typically 25 to 35% too narrow, by our tests."], "caution": "Some of these results are doubtful; see the notes after them.", "values": {"filled_shells": {"Cs 5p": {"electrons_per_atom": 6.0, "centre_eV": -5.54, "lower_mark_eV": -5.6, "upper_mark_eV": -4.8}, "Cd 4d": {"electrons_per_atom": 10.0, "centre_eV": -6.48, "lower_mark_eV": -6.8, "upper_mark_eV": -6.0}, "Zn 3d": {"electrons_per_atom": 10.0, "centre_eV": -4.72, "lower_mark_eV": -4.9, "upper_mark_eV": -3.5}, "Cl 3p": {"electrons_per_atom": 5.7, "centre_eV": -1.14, "lower_mark_eV": -3.5, "upper_mark_eV": -0.2}}, "shares_within_0.3_eV_of_the_valence_band_top_percent": {"Cl 3p": 93, "Zn 3d": 3, "Cd 4d": 2, "the rest": 2}, "shares_within_0.3_eV_of_the_conduction_band_bottom_percent": {"Cl 3p": 14, "the rest": 86}, "shares_of_the_highest_filled_state_percent": {"Cl 3p": 91, "Cd 4d": 6, "Zn 3d": 2, "the rest": 2}, "shares_of_the_lowest_empty_state_percent": {"Cl 3p": 11, "the rest": 89}}, "structure": {"cell": {"a": 8.949, "b": 12.071, "c": 9.259, "beta": 112.49}, "sites": [["Cs", "4e", 0, 0.3539, 0.25], ["Cd", "4a", 0, 0, 0], ["Zn", "4e", 0, 0.6929, 0.25], ["Cl", "4e", 0, 0.0753, 0.25], ["Cl", "8f", 0.1065, 0.2021, 0.6099], ["Cl", "8f", 0.1904, 0.4124, 0.9361]], "relaxed_in": "r²SCAN+rVV10", "starting_structure": "a calculated one from the Alexandria database"}, "ground_state": {"method": "r²SCAN+rVV10", "program": "our DFT code", "energy_above_hull_meV_per_atom": 36, "magnetic_order": "none"}, "notes_on_the_results": {"notes": ["The highest energy at which Cs 5p holds most of the states is −5.41 eV, and the next band begins 0.45 eV above that.", "The rest of the states lies in shells that aren't named, such as most elements' outer s, or in no orbital, as between the atoms. At the conduction-band bottom it is so large that the named shells are a poor description. Most metals' empty p shells aren't projected on, so their neighbours' counts and shares take in part of that weight."]}, "run_times": {"this_property": ["Our DFT code, r²SCAN+rVV10 single point with density of states (16 atoms, 48 k-points, 448-point k-mesh for the density of states): 62 s on 16 vCPUs (Intel Xeon)."]}}